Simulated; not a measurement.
{"formula": "CoP3", "space_group": "Im-3", "property": "the elastic constants, and the bulk, shear and Young's moduli", "method": {"name": "small strains, starting from the crystal as relaxed in BEEF-vdW", "program": "VASP 6.6.1", "run_in": "BEEF-vdW", "as_run": ["VASP strained the relaxed crystal, in BEEF-vdW."], "in_general": "The cell is strained slightly along each independent direction, its atoms are relaxed, and the elastic constants are read from the stresses, in the ground state's own method and magnetic order. The moduli are Hill's means for a dense polycrystal at 0 K. They say how a perfect crystal gives at first, and nothing of when it yields or breaks. Our DFT code, VASP or ABINIT gives the forces and stresses, and our own scripts fit the constants to them. Outside our DFT code they also relax the atoms, and they correct VASP's stress for its cutoff."}, "notes": ["VASP strained the relaxed crystal, in BEEF-vdW."], "structure": {"cell": {"a": 7.743}, "sites": [["Co", "8c", 0.25, 0.25, 0.25], ["P", "24g", 0, 0.1451, 0.349]], "relaxed_in": "BEEF-vdW", "starting_structure": "a measured one from the Crystallography Open Database"}, "values": {"bulk_modulus_in_GPa": 140, "shear_modulus_in_GPa": 114, "Young's_modulus_in_GPa": 269}, "notes_on_the_results": {"notes": ["Elastic constants in GPa (atoms relaxed under strains of about 2%): C₁₁ = 300, C₁₂ = 59.4, C₄₄ = 110.", "A polycrystal, by Hill's mean: bulk modulus 140 GPa, shear modulus 114 GPa, Young's modulus 269 GPa, Poisson's ratio 0.18."]}, "run_times": {"this_calculation": ["The learned potential PET-OMat, finite-difference Hessian to precondition DFT's relaxation, 2 runs (16 atoms): 10 to 12 s each on 4 vCPUs (Intel Xeon).", "VASP, BEEF-vdW relaxation in a fixed cell for the elastic constants, 2 runs (16 atoms, 9×9×9 k-mesh, 3 steps): 9.7 to 18 min each on 32 vCPUs.", "Together these used 15 vCPU-hours."]}}